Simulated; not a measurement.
{"formula": "TaV5Mo6", "space_group": "Immm", "property": "optical response and colour of a metal", "method": {"name": "r²SCAN", "program": "dft", "known_error": "In our tests on 21 metals, its reflectance near 633 nm missed the measured one by 4 percentage points in the median, but by 19 to 28 in copper, TiN and AuAl₂, and in an earlier test by 38 in VN."}, "notes": ["The spectrum is that of independent particles, without local fields or spin–orbit coupling. The free electrons' damping isn't calculated, but taken as 0.1 eV. The transitions between bands are smeared by 0.1 eV, and their lifetimes, which would smooth peaks and dips, are left out.", "A reflectance is a flat surface's at normal incidence, and the colour is that of its mirror reflection in daylight. They and ε are means over polarisations. The film is free-standing and has that mean ε, and the sunlight is AM1.5G. The sphere is far smaller than the wavelength, and a value for a range is a mean over photon energy. The dip is the lowest clear local minimum from 390 to 750 nm, and its place is only rough.", "The lowest plasmon is taken as the first energy at which ε₁ rises through zero with an ε₂ under 2, or under 5 if that zero is sharp. The strongest peak of energy loss can lie far higher. Over 8 eV ε₁ often grazes zero, so the plasmon can be many eV wide, and another zero could have counted. Its energy hasn't been tested against measurement."], "values": {"unscreened_plasma_energy_of_free_electrons_eV": 7.3, "least_unscreened_plasma_energy_over_polarisations_eV": 6.88, "polarisation_of_plasmon_and_onset": "along b", "lowest_plasmon_eV": 11.2, "interband_onset_eV": null, "reflectance_percent": {"450 nm": 56, "550 nm": 60, "633 nm": 59, "650 nm": 59}, "permittivity_at_633_nm": {"ε1": -0.69, "ε2": 27}, "dip_in_reflectance": {"wavelength_nm": 430, "reflectance_percent": 55}, "interband_ε2": {"0.5 eV": 62, "0.75 eV": 37, "1 eV": 29, "1.25 eV": 28, "1.5 eV": 29, "2 eV": 27, "3 eV": 23, "5 eV": 17}, "plasmonic_quality_−ε1/ε2_at_633_nm": 0.03, "colour_CIELAB": {"L*": 82, "a*": -2, "b*": 2, "C*": 3}, "sunlight_absorbed_by_an_opaque_piece_percent": 33, "daylight_through_a_10_nm_film_percent": 15, "width_of_hyperbolic_range_eV": 0.0, "absorption_of_a_small_sphere_in_water_um2_per_um3": {"400 to 700 nm": 10, "700 to 1350 nm": 4.1}, "mean_interband_ε2_from_800_to_2500_nm": 34}, "structure": {"cell": {"a": 4.375, "b": 6.177, "c": 13.067}, "sites": [["Ta", "2a", 0, 0, 0], ["V", "2d", 0.5, 0, 0.5], ["V", "4i", 0, 0, 0.3331], ["V", "4j", 0.5, 0, 0.1679], ["Mo", "4h", 0, 0.2435, 0.5], ["Mo", "8l", 0, 0.2534, 0.1694]], "relaxed_in": "r²SCAN", "starting_structure": "a calculated one from the Alexandria database"}, "ground_state": {"method": "r²SCAN", "program": "dft", "energy_above_hull_meV_per_atom": 28, "magnetic_order": "none"}, "notes_on_the_results": {"notes": ["The free electrons' plasma energy is 7.30 eV (6.9 along a, 7.7 along b and 7.3 along c). The plasmon is given for light polarised along b, where the crystal conducts best. That polarisation's ε₁ first rises through zero at 2.02 eV, but with an ε₂ of 28 that is too damped to count as a plasmon. The lowest zero that is sharp, or has little loss, is the plasmon at 11.20 eV.", "For light polarised along b, the ε₂ of the transitions between bands is already over 1 at 0.3 eV, the lowest energy that is looked at, so no onset is given. A clear window, in which it stays under 1 just above the plasmon, is looked for only where the plasmon lies under 5 eV.", "The absorption of a small sphere of it in water has no strong, clear peak between 0.5 and 5 eV, but rises to 25 μm² per μm³ by 5 eV. The sphere's plasmon needs ε₁ near −3.5 and a small ε₂.", "From 2.82 eV to 2.91 eV, ε₁ is negative for one polarisation and positive for another, and that is the widest of several such stretches. But to count as hyperbolic it has to be larger in size than ε₂ in both, and no such range is 0.05 eV wide. Within that stretch it comes nearest at 2.86 eV, where ε is −0.41 + 22i along a, 0.49 + 22i along b and 0.10 + 22i along c."]}, "run_times": {"this_property": ["r²SCAN single point with independent-particle optics (12 atoms, 320 k-points, 160-point k-mesh for the optics, 199 bands, k·p interpolation between the k-points): 3.7 min on 4 vCPUs (AMD EPYC)."]}}